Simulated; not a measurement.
{"formula": "Sc4Bi3Te", "space_group": "Cmmm", "property": "optical response and colour of a metal", "method": {"name": "r²SCAN+rVV10", "program": "dft", "known_error": "In our tests on 21 metals, its reflectance near 633 nm missed the measured one by 4 percentage points in the median, but by 19 to 28 in copper, TiN and AuAl₂, and in an earlier test by 38 in VN."}, "notes": ["The spectrum is that of independent particles, without local fields or spin–orbit coupling. The free electrons' damping isn't calculated, but taken as 0.1 eV. The transitions between bands are smeared by 0.1 eV, and their lifetimes, which would smooth peaks and dips, are left out.", "A reflectance is a flat surface's at normal incidence, and the colour is that of its mirror reflection in daylight. They and ε are means over polarisations. The film is free-standing and has that mean ε, and the sunlight is AM1.5G. The sphere is far smaller than the wavelength, and a value for a range is a mean over photon energy.", "The lowest plasmon is taken as the first energy at which ε₁ rises through zero with an ε₂ under 2, or under 5 if that zero is sharp. The strongest peak of energy loss can lie far higher. Over 8 eV ε₁ often grazes zero, so the plasmon can be many eV wide, and another zero could have counted. Its energy hasn't been tested against measurement."], "structure": {"cell": {"a": 8.417, "b": 11.905, "c": 4.209}, "sites": [["Sc", "4g", 0.2523, 0, 0], ["Sc", "4j", 0, 0.2509, 0.5], ["Bi", "2c", 0.5, 0, 0.5], ["Bi", "4e", 0.25, 0.25, 0], ["Te", "2d", 0, 0, 0.5]], "relaxed_in": "r²SCAN+rVV10", "starting_structure": "a calculated one from the Alexandria database"}, "values": {"unscreened_plasma_energy_of_free_electrons_eV": 3.3, "polarisation_of_plasmon_and_onset": "none, as they are those of the mean ε", "lowest_plasmon_eV": 15.7, "interband_onset_eV": null, "reflectance_percent": {"450 nm": 44, "550 nm": 43, "633 nm": 42, "650 nm": 41}, "permittivity_at_633_nm": {"ε1": 10, "ε2": 14}, "interband_ε2": {"0.5 eV": 7.4, "0.75 eV": 9.1, "1 eV": 10, "1.25 eV": 11, "1.5 eV": 12, "2 eV": 14, "3 eV": 14, "5 eV": 7.7}, "colour_CIELAB": {"L*": 71, "a*": 0, "b*": -1, "C*": 1}, "sunlight_absorbed_by_an_opaque_piece_percent": 58, "daylight_through_a_10_nm_film_percent": 30, "width_of_hyperbolic_range_eV": 0.0, "absorption_of_a_small_sphere_in_water_um2_per_um3": {"400 to 700 nm": 12, "700 to 1350 nm": 5.6}, "mean_interband_ε2_from_800_to_2500_nm": 10}, "ground_state": {"method": "r²SCAN+rVV10", "program": "dft", "energy_above_hull_meV_per_atom": 13, "magnetic_order": "none"}, "notes_on_the_results": {"notes": ["The mean ε₁ first rises through zero at 0.73 eV, but with an ε₂ of 12 that is too damped to count as a plasmon. The lowest zero that is sharp, or has little loss, is the plasmon at 15.70 eV.", "Up to 8 eV, the mean ε₂ of the transitions between bands has a local peak of 15 at 2.7 eV. It is already over 1 at 0.3 eV, the lowest energy that is looked at, so no onset is given. A clear window, in which it stays under 1 just above the plasmon, is looked for only where the plasmon lies under 5 eV.", "Between 0.5 and 5 eV, a small sphere of it in water absorbs with its most prominent peak at 0.70 eV, where its cross-section for each volume is 6.3 μm² per μm³ and ε is −1.8 + 11i for the polarisation that absorbs most. By 5 eV that cross-section has risen further, to 59. The sphere's plasmon needs ε₁ near −3.5 and a small ε₂.", "From 4.95 eV to 5.48 eV, ε₁ is negative for one polarisation and positive for another. But to count as hyperbolic it has to be larger in size than ε₂ in both, and no such range is 0.05 eV wide. Within that stretch it comes nearest at 5.45 eV, where ε is 0.30 + 8.9i along a, −0.22 + 8.0i along b and −0.07 + 9.3i along c."]}, "run_times": {"this_property": ["r²SCAN+rVV10 single point with independent-particle optics (8 atoms, 250 k-points, 79 empty bands): 30 min on 4 vCPUs (AMD EPYC)."]}}